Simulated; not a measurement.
{"series": "Loss of Cl from WClₙF₆₋ₙ as a radical, in the gas", "what_changes": "the number of Cl ligands, n", "about": "These values are gathered from the members' own records, and the series may have further members that aren't given here. A pair of members is compared in the methods that have both. The methods disagree on it if two put it in opposite orders, each by more than any stated margin, and it's otherwise too close to tell if one is within that margin. Signs are counted likewise. A percentage is null where the mean size is within the margin. Agreement between methods doesn't show that they're right.", "quantities": [{"quantity": "the reaction's enthalpy at 298 K, in kJ/mol", "methods_and_checks": ["Single points, in Gaussian bases, on PBE0-D3(BJ) structures, with shared vibrational and spin–orbit terms. CCSD(T) is in a triple-zeta basis, with MP2's correction to quadruple zeta. A member may never have been made. The check that follows covers only the members that are marked as within it. On 30 measured transition metals' bond enthalpies (nearly all to F, Cl or methyl, and none of them to Zr or Hf), ωB97M-V is off by a mean of 18 kJ/mol (4.8%), and passes the marks that were set beforehand."], "members": [{"member": "WF5Cl", "note": "It's within the check.", "ωB97M-V": 305.8, "PBE0-D3(BJ)": 322.5, "r²SCAN-D4": 359.0, "ωB97M(2)": 321.2, "CCSD(T)": 314.4}, {"member": "WF4Cl2", "note": "It's within the check.", "ωB97M-V": 269.5, "PBE0-D3(BJ)": 289.2, "r²SCAN-D4": 324.4, "ωB97M(2)": 285.4, "CCSD(T)": 277.3}, {"member": "WF3Cl3", "note": "It's within the check.", "ωB97M-V": 239.7, "PBE0-D3(BJ)": 261.9, "r²SCAN-D4": 294.8, "ωB97M(2)": 257.8, "CCSD(T)": 249.3}, {"member": "WF2Cl4", "note": "It's within the check.", "ωB97M-V": 214.4, "PBE0-D3(BJ)": 239.2, "r²SCAN-D4": 270.0, "ωB97M(2)": 234.0, "CCSD(T)": 225.9}, {"member": "WFCl5", "note": "It's within the check.", "ωB97M-V": 194.5, "PBE0-D3(BJ)": 222.0, "r²SCAN-D4": 251.3, "ωB97M(2)": 216.5, "CCSD(T)": 207.5}, {"member": "WCl6", "note": "It's within the check. WCl5 has a degenerate ground state, whose spin–orbit lowering (about 13 kJ/mol to first order) is treated only roughly, and may be missed in part or wholly. Every method shares that error.", "ωB97M-V": 183.1, "PBE0-D3(BJ)": 213.6, "r²SCAN-D4": 241.0, "ωB97M(2)": 205.3, "CCSD(T)": 196.3}], "agreement": {"margin": 4.0, "all methods": {"on_each_member's_sign": {"agree": 6, "disagree": 0}, "on_each_pair's_order": {"agree": 15, "disagree": 0}}, "PBE0-D3(BJ) against ωB97M-V": {"on_each_member's_sign": {"agree": 6, "disagree": 0}, "on_each_pair's_order": {"agree": 15, "disagree": 0}, "mean_difference": 23.6, "mean_absolute_difference_as_percent_of_the_mean_size": 10.0, "mean_absolute_difference_in_changes_between_members_as_percent_of_their_mean_size": 11.0}, "r²SCAN-D4 against ωB97M-V": {"on_each_member's_sign": {"agree": 6, "disagree": 0}, "on_each_pair's_order": {"agree": 15, "disagree": 0}, "mean_difference": 55.6, "mean_absolute_difference_as_percent_of_the_mean_size": 23.7, "mean_absolute_difference_in_changes_between_members_as_percent_of_their_mean_size": 3.4}, "ωB97M(2) against ωB97M-V": {"on_each_member's_sign": {"agree": 6, "disagree": 0}, "on_each_pair's_order": {"agree": 15, "disagree": 0}, "mean_difference": 18.9, "mean_absolute_difference_as_percent_of_the_mean_size": 8.0, "mean_absolute_difference_in_changes_between_members_as_percent_of_their_mean_size": 6.2}, "CCSD(T) against ωB97M-V": {"on_each_member's_sign": {"agree": 6, "disagree": 0}, "on_each_pair's_order": {"agree": 15, "disagree": 0}, "mean_difference": 10.6, "mean_absolute_difference_as_percent_of_the_mean_size": 4.5, "mean_absolute_difference_in_changes_between_members_as_percent_of_their_mean_size": 4.9}}}, {"quantity": "the length of the bond that breaks, in Å", "methods_and_checks": ["Relaxed in PBE0-D3(BJ), in the DFT code. On 33 measured gas-phase bond lengths, PBE0-D3(BJ) is off by a mean of 0.009 Å (0.5%), and passes the marks that were set beforehand."], "members": [{"member": "WF5Cl", "PBE0-D3(BJ)": 2.257}, {"member": "WF4Cl2", "PBE0-D3(BJ)": 2.269}, {"member": "WF3Cl3", "PBE0-D3(BJ)": 2.273}, {"member": "WF2Cl4", "PBE0-D3(BJ)": 2.277}, {"member": "WFCl5", "PBE0-D3(BJ)": 2.28}, {"member": "WCl6", "PBE0-D3(BJ)": 2.283}]}]}